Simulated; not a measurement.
{"formula": "C9H8N4", "space_group": "P4_2/n", "property": "band gap under pressure", "method": {"name": "r²SCAN+rVV10, from cells of slightly less and more volume with the shape and atoms relaxed, at 0 K", "program": "dft", "known_error": "In our tests of r²SCAN on nine mostly stiff crystals without moments, the gap's dE/d ln V was on average 1.0 eV from the measured one and its dE/dP 7 meV per GPa, though a soft crystal's error per GPa can be many times that."}, "notes": ["Its molecules, chains or layers are only weakly bound to one another, so the modulus, and any slope per GPa, is rough.", "The remaining notes are on the crystal's structure and ground state.", "In a crystal of molecules, the gap in r²SCAN+rVV10 was typically 35 to 45% narrower than by G₀W₀ in our tests."], "structure": {"origin_choice": 2, "cell": {"a": 8.236, "c": 6.561}, "sites": [["C", "2a", 0.25, 0.25, 0.25], ["C", "8g", 0.0343, 0.6973, 0.1255], ["C", "8g", 0.1356, 0.3532, 0.3822], ["H", "8g", 0.0556, 0.2752, 0.4722], ["H", "8g", 0.0609, 0.4311, 0.2855], ["N", "8g", 0.0457, 0.2243, 0.9831]], "relaxed_in": "r²SCAN+rVV10", "starting_structure": "a measured one from the Crystallography Open Database"}, "values": {"gap_slope_with_pressure_meV_per_GPa": -223, "gap_slope_with_log_volume_eV": 2.42, "least_direct_gap_slope_with_log_volume_eV": 2.42, "hydrostatic_bulk_modulus_GPa": 10.8}, "ground_state": {"method": "r²SCAN+rVV10", "program": "dft", "energy_above_hull_meV_per_atom": 484, "band_gap_eV": 6.15, "magnetic_order": "none"}, "notes_on_the_results": {"notes": ["With 2% less and more volume (steps of 0.02 in ln V), and the shape and atoms relaxed, the pressure changes by +0.23 and −0.20 GPa, which is a bulk modulus of 10.8 GPa. Each 1% of volume changes a by 0.30% and c by 0.40%.", "The r²SCAN+rVV10 gap changes by −50 meV when squeezed and by +47 meV when stretched, so dE/d ln V is 2.42 eV and dE/dP is −223.1 meV per GPa.", "The least direct gap changes by −50 meV when squeezed and by +47 meV when stretched, so its dE/d ln V is 2.42 eV and its dE/dP is −223.1 meV per GPa."]}, "run_times": {"this_property": ["r²SCAN+rVV10 relaxation in a fixed cell, 7 runs (42 atoms, 96 k-points): from 11 s (2 steps) to 30 s (6 steps) on 16 vCPUs (Intel Xeon), summing to 2.3 min.", "r²SCAN+rVV10 single point with band energies, 3 runs (42 atoms, 24 k-points): from 13 s (bands at 23 k-points) to 17 s (bands at 34 k-points) on 16 vCPUs (Intel Xeon), summing to 46 s.", "Together these used 50 vCPU-minutes."]}}